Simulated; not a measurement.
{"formula": "YNi3Al2", "space_group": "P6/mmm", "property": "relaxed structure and formation energy", "method": {"name": "r²SCAN", "program": "dft", "known_error": "On alloys and other crystals with few anions or none in our tests, it missed measured formation enthalpies by 0.05 eV per atom and volumes by 1.5% on average. Its competing phases and elements may have used any of our builds. Put on one zero, their energies agreed within 0.13 meV per atom in nine of ten, but about one magnetic run in fifty ended in another state."}, "notes": ["A learned potential took the relaxation's first steps, and DFT finished it. No distortion of lower symmetry was looked for, except any that an order of spins or orbitals brings, so the crystal may be unstable against one.", "The hull is built from a list of measured and predicted phases of these elements, in the same method. Most of those were relaxed by a learned potential and then loosely by DFT, which in a few left the potential's cell as it was.", "In our tests the cohesive energies of 22 transition metals missed by 0.4 eV per atom on average, and a compound carries its elements' errors in proportion.", "The states at the Fermi level are averaged over about 0.1 eV.", "The formation energy is relative to hcp Y (ferromagnetic in r²SCAN, unlike the real metal; the moments lower that metal by about 40 meV per Y atom), ferromagnetic fcc Ni and fcc Al."], "caution": "Some of these results are doubtful; see the notes after them.", "values": {"formation_energy_eV_per_atom": -0.598, "energy_above_hull_meV_per_atom": 13, "cohesive_energy_eV_per_atom": 4.81, "band_gap_eV": 0.0, "states_at_fermi_level_per_eV_per_atom": 0.46, "unenhanced_sommerfeld_coefficient_mJ_per_K2_per_mol_of_atoms": 1.09, "density_g_per_cm3": 6.02, "volume_Å3_per_atom": 14.66, "magnetic_order": "none", "dimensions_of_bonding": 3, "is_polar": false, "nearest_neighbours_Å": {"Ni–Al": 2.4, "Y–Al": 3.0}, "neighbours": {"Y": "6 Al at 3.00 Å, 12 Ni at 3.21 Å and 2 Y at 3.76 Å", "Ni": "4 Al at 2.40 Å, 4 Ni at 2.60 Å and 4 Y at 3.21 Å [icosahedron]", "Al": "6 Ni at 2.40 Å, 3 Y at 3.00 Å and 3 Al at 3.00 Å"}, "lowest_mixture_of_other_formulas": [{"formula": "Y3Ni6Al2", "space_group": "Im-3m", "share_of_atoms": 0.524, "formation_energy_eV_per_atom": -0.528, "structure_is_from": "the Materials Project"}, {"formula": "NiAl", "space_group": "Pm-3m", "share_of_atoms": 0.333, "formation_energy_eV_per_atom": -0.676, "structure_is_from": "the Materials Project"}, {"formula": "YNi2Al3", "space_group": "P6/mmm", "share_of_atoms": 0.143, "formation_energy_eV_per_atom": -0.686, "structure_is_from": "the Materials Project"}], "energy_above_that_mixture_meV_per_atom": 2}, "structure": {"cell": {"a": 5.198, "c": 3.758}, "sites": [["Y", "1a", 0, 0, 0], ["Ni", "3g", 0.5, 0, 0.5], ["Al", "2c", "1/3", "2/3", 0]], "relaxed_in": "r²SCAN", "before_relaxation": {"source": "a calculated one from the Alexandria database", "space_group": "P6/mmm", "cell": {"a": 5.226, "c": 3.812}, "sites": [["Y", "1a", 0, 0, 0], ["Ni", "3g", 0.5, 0, 0.5], ["Al", "2c", "1/3", "2/3", 0]]}}, "notes_on_the_results": {"notes": ["The crystal lies 13 meV per atom above another structure of this formula, one built by analogy with a form of YNi₃Ga₂, in space group P6/mmm too but with its atoms arranged differently. That structure has a formation energy of −0.611 eV per atom and 14.7 Å³ per atom, and is listed with 18 atoms in its primitive cell. On its own mesh of k-points, that structure's gap is zero in r²SCAN.", "The relaxed crystal is itself among the listed phases, one built by analogy with a form of PrNi₃Al₂.", "No lower state came from starting with parallel spins."]}, "run_times": {"relaxation_and_ground_state": ["The learned potential PET-OMat, first guess at the structure, which DFT may not use (6 atoms): 6 s on 4 vCPUs (AMD EPYC).", "r²SCAN single point, 5 runs (6 atoms): from 6 s (490 k-points, light settings) to 10 s (1,300 k-points) on 4 vCPUs (AMD EPYC), summing to 42 s.", "r²SCAN relaxation (6 atoms, 490 k-points, 5 steps): 9 s on 4 vCPUs (AMD EPYC).", "r²SCAN relaxation (6 atoms, 1,300 k-points, 4 steps): 8 s on 16 vCPUs (AMD EPYC).", "r²SCAN single point with band energies (6 atoms, 704 k-points, bands at 230 k-points): 11 s on 4 vCPUs (AMD EPYC).", "Together these used 6.7 vCPU-minutes."]}}